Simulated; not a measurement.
{"material": "P4/mmm FeNi(100) on I4/mcm Mo₅Si₃(110)", "family": "joints between two conductors", "design": {"substrate": "Mo5Si3", "film": "FeNi", "fit": 1}, "method": "One abrupt interface between two stoichiometric slabs in vacuum, at 0 K, with the film strained to the substrate. Indices are on the axes of each space group's standard setting. Each crystal was relaxed beforehand in r²SCAN+rVV10 in VASP. The learned potential PET-MAD ranked its faces and endings, and with D3 chose the arrangement, and but for magnetic metals and some other magnets set the film's thinning and inner displacements and each slab's far face, which DFT holds as they are. r²SCAN+rVV10 in our DFT code (PAW, 480 eV, dipole correction) relaxed up to 6 Å on each side of the interface, and the same atoms of each slab alone, for up to three pairs of endings. The values are those of the pair with the highest work of separation less the cost of its two cuts, which is the potential's less what the bare slabs gain in DFT.", "check_against_measurements": {"summary": "The works were compared with published values for 30 pairs. The 6 pairs of solid elements, whose values rest on estimated surface energies, were 0.27 J/m² off (root mean square), but the 24 of a metal on a carbide, nitride or boride, mostly measured as liquid drops and then raised by 28% (the median by which the solid metals' calculated surface energies exceed their liquids' measured surface tensions), were 1.3 J/m² too high on average, and their differences hardly beat predicting none (1.15 against 1.26 J/m²). The work functions of 41 faces, nearly all of elements, were 0.31 eV off, and 0.11 eV too low on average. Works between other compounds, and the distance, are unchecked. About a fifth of the library was added after this comparison: most of its magnets, ordered alloys and semimetals, every crystal of over 24 atoms, and those with Pr, Nd or a noble gas.", "properties": {"work of separation": {"bar": "missed, with an error in a change of 1.18 J/m², against a bar of 0.45 and 1.44 for predicting no change", "least_change_taken_as_resolved": "1.45 J/m²"}, "contact potential": {"bar": "missed, with an error in a change of 0.41 eV, against a bar of 0.30 and 0.82 for predicting no change", "least_change_taken_as_resolved": "0.45 eV"}}}, "warnings": ["r²SCAN often makes a magnetic metal's moments too large, as it may FeNi's.", "Nothing tests how far the two crystals would react in time, or whether this interface could be grown. Other faces, endings or oxygen contents can give very different values."], "substrate": {"formula": "Mo5Si3", "space_group": "I4/mcm", "lattice_lengths_A": [9.634, 9.634, 4.892], "face": "(110)", "cells_in_the_ending": 1, "outer_planes_before_relaxing": "Mo₂Si, Mo₂ at 1.0 Å, Mo₂Si₂ at 2.4 Å", "on_the_relaxed_bare_face": "each element's outermost atom lies at a depth of 0.0 Å for Si and 0.2 Å for Mo", "bare_work_function_eV": 4.57}, "film": {"formula": "FeNi", "space_group": "P4/mmm", "lattice_lengths_A": [2.498, 2.498, 3.536], "face": "(100)", "cells_in_the_ending": 1, "outer_planes_before_relaxing": "Ni, Fe at 1.2 Å, Ni at 2.5 Å", "on_the_relaxed_bare_face": "each element's outermost atom lies at a depth of 0.0 Å for Ni and 1.2 Å for Fe", "note": "The lattice lengths are the unstrained crystal's, and the bare levels the strained film's.", "bare_work_function_eV": 4.5}, "fit": "4 cells of FeNi(100) on 1 of Mo₅Si₃(110), with [010] along [001], in 33.3 Å² and 72 atoms; the film is strained by −2.1% and −3.7% in the plane and +3.2% along its normal", "values": {"work_of_separation_J_per_m2": 5.03, "shortest_distance_across_A": 2.23, "contact_potential_eV": -0.07}, "standard_errors": {}, "definitions": {"work_of_separation_J_per_m2": "The energy to part the interface into two relaxed slabs, with the film still strained.", "shortest_distance_across_A": "The shortest distance between an atom of the substrate and one of the film.", "contact_potential_eV": "The film's work function less the substrate's, on the bare faces that join."}, "search": ["the learned potential PET-MAD, with D3's dispersion, relaxed 48 placings of 6 pairs of endings, and has a work of separation of 5.16 J/m² for this one", "Mo₅Si₃ ends, before relaxing and in one cell of its face, in Mo₂Si, Mo₂ at 1.0 Å, Mo₂Si₂ at 2.4 Å", "FeNi ends, before relaxing and in one cell of its face, in Ni, Fe at 1.2 Å, Ni at 2.5 Å", "FeNi's (100) is (110) on the fcc-like axes that are often used for it", "the potential has no spin, and was given Cr in place of Fe", "in the search, magnetic FeNi kept its bulk's structure throughout"], "other_endings": ["in the same DFT with FeNi ending in Fe, Ni at 1.2 Å, Fe at 2.5 Å, which ranks 0.40 J/m² behind: contact potential −0.62 eV and work of separation 4.61 J/m², with a bare work function of 3.94 eV for FeNi and Fe–Si nearest across (its joined cell's furthest atom, of Fe, moved 0.26 Å)", "in the same DFT with Mo₅Si₃ ending in Si₂, Mo₂Si at 1.0 Å, Mo₂ at 2.0 Å and FeNi ending in Fe, Ni at 1.2 Å, Fe at 2.5 Å, which ranks 0.77 J/m² behind: contact potential −0.94 eV and work of separation 4.22 J/m², with a bare work function of 4.89 eV for Mo₅Si₃, a bare work function of 3.94 eV for FeNi and Ni–Si nearest across (its joined cell's furthest atom, of Fe, moved 0.40 Å)"], "bonding": "shortest distance across 2.23 Å (Ni–Si, the film's atom first); contacts within 1.17 times their covalent radii and 0.7 Å of both atoms' shortest: Ni–Si 6.0 per nm² at 2.23 Å, Ni–Mo 36.0 per nm² at 2.59–2.68 Å, Fe–Mo 6.0 per nm² at 2.82 Å", "magnetism": ["bulk FeNi is ferromagnetic, with 2.9 µB on Fe and 0.7 µB on Ni and 3.5 µB for each formula unit, which came lowest from 10 collinear starts in VASP's r²SCAN before it was relaxed, by 135 meV for each magnetic atom; longer and non-collinear orders weren't tried, and the real crystal's may differ", "in our DFT code's spheres, which differ from VASP's, its magnetic atoms nearest the interface have 0.5 to 0.6 µB on Ni, against 0.9 µB on Ni at the bare face; inside the slab they have 2.9 µB on Fe and 0.8 µB on Ni", "with spins started as in the bulk, the joined cell has 71.2 µB, and its parts 73.5"], "moments_of_the_structures_atoms_bohr_magnetons": [-0.0, -0.0, -0.01, -0.01, 0.0, -0.0, -0.0, 0.0, 0.0, -0.0, -0.0, -0.0, -0.0, 0.0, -0.01, -0.01, 0.0, 0.0, -0.02, -0.02, 0.0, -0.0, -0.0, -0.01, -0.01, -0.0, -0.0, 0.05, 0.05, -0.01, -0.1, -0.1, 3.16, 0.78, 2.88, 0.78, 2.91, 0.79, 2.92, 0.84, 2.87, 0.59, 3.15, 0.78, 2.88, 0.78, 2.9, 0.79, 2.93, 0.84, 3.0, 0.58, 3.16, 0.78, 2.88, 0.77, 2.91, 0.78, 2.92, 0.75, 2.87, 0.54, 3.15, 0.78, 2.88, 0.77, 2.9, 0.78, 2.93, 0.75, 3.0, 0.54], "structure": {"cell_A": [[4.892, 0.0, 0.0], [2.446, 6.812, 0.0], [0.0, 0.0, 40.32]], "symbols": "Si Si Mo Mo Si Mo Mo Mo Mo Si Si Mo Mo Si Mo Mo Si Si Mo Mo Si Mo Mo Mo Mo Si Si Mo Mo Si Mo Mo Fe Ni Fe Ni Fe Ni Fe Ni Fe Ni Fe Ni Fe Ni Fe Ni Fe Ni Fe Ni Fe Ni Fe Ni Fe Ni Fe Ni Fe Ni Fe Ni Fe Ni Fe Ni Fe Ni Fe Ni", "substrate_atoms": 32, "positions_from_the_learned_potential_A": [[3.67, 0.0, 7.33], [1.22, 0.0, 7.34], [2.44, 4.76, 8.37], [2.45, 2.07, 8.37], [4.89, 3.41, 8.35], [4.89, 1.04, 9.34], [4.89, 5.78, 9.35], [3.67, 3.41, 10.74], [6.11, 3.41, 10.74], [2.45, 5.71, 10.73], [2.44, 1.11, 10.73], [4.89, 5.81, 12.09], [4.89, 1.0, 12.09], [4.89, 3.41, 13.0], [2.45, 2.05, 13.12], [2.45, 4.76, 13.12], [1.22, 0.0, 14.13], [3.67, 0.0, 14.13], [4.89, 4.76, 15.11], [4.89, 2.05, 15.11], [2.45, 3.4, 15.21], [2.45, 1.01, 16.18], [2.45, 5.8, 16.18], [6.11, 3.4, 17.46], [3.68, 3.41, 17.46], [4.89, 5.72, 17.49], [4.89, 1.09, 17.49], [2.45, 5.86, 19.0], [2.45, 0.95, 19.0], [2.45, 3.4, 19.62], [4.9, 1.87, 19.84], [4.89, 4.95, 19.84], [4.9, 1.71, 32.99], [1.23, 0.0, 31.7], [4.9, 1.71, 30.41], [1.23, 0.0, 29.12], [4.9, 1.71, 27.83], [1.23, 0.0, 26.55], [4.9, 1.71, 25.26], [1.23, 0.0, 23.97], [4.9, 1.71, 22.68], [1.23, 0.0, 21.39], [2.45, 1.71, 32.99], [3.67, 0.0, 31.7], [2.45, 1.71, 30.41], [3.67, 0.0, 29.12], [2.45, 1.71, 27.83], [3.67, 0.0, 26.55], [2.45, 1.71, 25.26], [3.67, 0.0, 23.97], [2.45, 1.71, 22.68], [3.67, 0.0, 21.39], [4.9, 5.11, 32.99], [1.23, 3.41, 31.7], [4.9, 5.11, 30.41], [1.23, 3.41, 29.12], [4.9, 5.11, 27.83], [1.23, 3.41, 26.55], [4.9, 5.11, 25.26], [1.23, 3.41, 23.97], [4.9, 5.11, 22.68], [1.23, 3.41, 21.39], [2.45, 5.11, 32.99], [3.67, 3.41, 31.7], [2.45, 5.11, 30.41], [3.67, 3.41, 29.12], [2.45, 5.11, 27.83], [3.67, 3.41, 26.55], [2.45, 5.11, 25.26], [3.67, 3.41, 23.97], [2.45, 5.11, 22.68], [3.67, 3.41, 21.39]], "relaxed_positions_A": [[3.67, 0.0, 7.33], [1.22, 0.0, 7.34], [2.44, 4.76, 8.37], [2.45, 2.07, 8.37], [4.89, 3.41, 8.35], [4.89, 1.04, 9.34], [4.89, 5.78, 9.35], [3.67, 3.41, 10.74], [6.11, 3.41, 10.74], [2.45, 5.71, 10.73], [2.44, 1.11, 10.73], [4.89, 5.81, 12.09], [4.89, 1.0, 12.09], [4.89, 3.41, 13.0], [2.45, 2.05, 13.12], [2.45, 4.76, 13.12], [1.22, 0.0, 14.13], [3.67, 0.0, 14.13], [4.89, 4.77, 15.13], [4.89, 2.04, 15.13], [2.45, 3.41, 15.24], [2.45, 1.0, 16.18], [2.45, 5.81, 16.18], [6.12, 3.41, 17.51], [3.67, 3.41, 17.51], [4.9, 5.71, 17.51], [4.89, 1.1, 17.51], [2.45, 5.86, 18.96], [2.44, 0.95, 18.96], [2.45, 3.4, 19.79], [4.9, 1.97, 19.84], [4.89, 4.84, 19.84], [4.89, 1.71, 32.98], [1.22, 0.0, 31.7], [4.89, 1.71, 30.41], [1.22, 0.0, 29.12], [4.89, 1.71, 27.83], [1.22, 0.0, 26.54], [4.89, 1.71, 25.25], [1.22, 0.0, 23.96], [4.89, 1.61, 22.63], [1.22, 0.0, 21.15], [2.45, 1.71, 32.98], [3.67, 0.0, 31.7], [2.45, 1.71, 30.41], [3.67, 0.0, 29.12], [2.45, 1.71, 27.83], [3.67, 0.0, 26.54], [2.45, 1.7, 25.24], [3.67, 0.0, 23.96], [2.45, 1.59, 22.57], [3.67, 0.0, 21.14], [4.89, 5.11, 32.98], [1.22, 3.41, 31.7], [4.89, 5.11, 30.41], [1.22, 3.41, 29.12], [4.89, 5.11, 27.83], [1.23, 3.41, 26.55], [4.89, 5.1, 25.25], [1.23, 3.41, 24.0], [4.89, 5.2, 22.63], [1.2, 3.41, 21.64], [2.45, 5.11, 32.98], [3.67, 3.41, 31.7], [2.45, 5.11, 30.41], [3.67, 3.41, 29.12], [2.45, 5.11, 27.83], [3.67, 3.41, 26.55], [2.45, 5.11, 25.24], [3.66, 3.41, 24.0], [2.44, 5.22, 22.57], [3.69, 3.41, 21.64]], "largest_force_eV_per_A": 0.059}, "run_times": ["structure search with the learned potential PET-MAD and D3 (72 atoms): 116 s on 16 vCPUs (Intel Xeon).", "r²SCAN+rVV10 relaxation of a slab in our DFT code, 7 runs (32 to 72 atoms): 57 to 949 s each on 16 vCPUs (AMD EPYC, Intel Xeon).", "r²SCAN+rVV10 single point of a slab in our DFT code, 3 runs (72 atoms): 269 to 733 s each on 60 vCPUs (AMD EPYC, Intel Xeon).", "r²SCAN+rVV10 single point of a slab in our DFT code, 4 runs (32 to 40 atoms): 28 to 234 s each on 16 vCPUs (AMD EPYC, Intel Xeon)."]}